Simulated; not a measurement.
{"title": "On α-AlF₃(01-12) with one added AlF₃ unit, one Al atom takes 1 OH in exchange for the surface's halide", "sort": "ligand exchange", "process": "A model of a step in thermal atomic layer etching. Materials and reagents are varied systematically, so this pair needn't be a known or workable etch.", "surface": "α-AlF₃(01-12) with one added AlF₃ unit. The reacting atom is the added Al. It starts with 5 F as neighbours, of which 1 F is terminal.", "notation": "Each energy is that of its equation's right side less the left, so it's negative where energy is released. What isn't in square brackets is a gas.", "series": [{"series": "On fluorides and fluorinated surfaces, a metal atom takes 1 OH in exchange for the surface's halide", "what_changes": "the surface", "here": "α-AlF₃(01-12) with one added AlF₃ unit"}, {"series": "On surfaces of AlF₃, a metal atom takes 1 OH in exchange for the surface's halide", "what_changes": "the face or the site", "here": "α-AlF₃(01-12) with one added AlF₃ unit"}, {"series": "On α-AlF₃(01-12) with one added AlF₃ unit, one Al atom takes 1 of an anionic ligand in exchange for the surface's halide", "what_changes": "the ligand", "here": "OH"}, {"series": "On α-AlF₃(01-12) with one added AlF₃ unit, one Al atom takes one OH after another", "what_changes": "their number", "here": 1}], "method": {"slab": "The slab was cut from the crystal, at r²SCAN+rVV10's lattice, as a stoichiometric and nonpolar one whose ending the learned potential PET-MAD chose. Both its sides were relaxed in r²SCAN+rVV10 before its lowest atoms were held. One formula unit was then put on top, in the lowest place that the potential found, as a model of a rough surface. For this record DFT relaxed all but the 56 held atoms of the slab's 196 (Al₄₉F₁₄₇), in a periodic cell of 13.87 by 13.87 Å at 88° (1.92 nm²) that is 32.5 Å high.", "dft": "Plane-wave PAW DFT in our DFT code, with a cutoff of 570 eV (around which the plane waves fade out), the Γ point alone, Gaussian smearing of 0.02 eV and a dipole correction. Each gas is one molecule in a box, at the same cutoff. Structures were converged on r²SCAN+rVV10's own forces, to 0.03 eV/Å unless a doubt says otherwise, by our optimiser, in which a learned potential only chooses the next point. Each energy is then a single point with a search for lower electronic states, magnetic ones included. The values in HSE06-D3(BJ), rev-vdW-DF2, RPBE and ωB97M-V are such single points on r²SCAN+rVV10's structures, and not those methods' own minima or saddles. RPBE has no dispersion term, so can put a state that dispersion binds, as it does a large adsorbed molecule, far too high.", "search": "Each changed surface was searched with the potential PET-MAD-S 1.6, learned from r²SCAN without spin, with D3(BJ) added, in 144 to 480 relaxations from random starts, short hot dynamics, ligands placed anew and hops of anions. Only forms in which every ligand is whole and bonded to the reacting atom, and no other metal atom has moved by over 1.6 Å, were counted. Those counts include a deeper search, from new starts and with more moves of anions, for the surface without its Al atom and 3 F. The vacancy was also searched without the limit on moves, which gained 0.1 eV at most. More starts were then made from these states' forms and their relatives' (with other ligands, or more or fewer, on this slab or a like one), and most were first relaxed and ranked with a second learned potential. Such a start led DFT to the given form of [the surface with 1 OH on its Al atom and 1 F fewer]. This record's counts and times leave out that ranking, and the starts that weren't kept. Molecules' shapes and spins were searched with the learned potential OrbMol-v2. DFT relaxed the lowest one or few of each, and its own lowest is given. A lower form may exist.", "crystal": "The bulk crystal is AlF₃ in the space group R-3c, relaxed in r²SCAN+rVV10, with a 5×5×5 mesh of k-points."}, "known_errors": ["This sort missed our check against the temperatures at which chlorosilanes and TiCl₄ begin to etch fluoride powders, which tests only an order. Over 17 cases, the energy of an atom's whole removal from one flat face in r²SCAN+rVV10 put 28 of 38 like pairs (74%) in the measured order, where the mark was 75% and chance gives 50%. Those cases rest on seven slabs, and no other ligand or sort of surface was tested.", "A search with twice the effort and another seed led DFT to a form of one of the changed surfaces over 0.1 eV lower in 11 of 46 repeated cases (by up to 1.33 eV). Those repeats were made without any deeper search. On halides, slabs with 1.5 to 2.1 times the atoms changed 12 cases' energies by 0.076 eV on average (2.1% of their mean size), and by at most 0.22. VASP, on the same structures and where it found the same total moments, changed 26 cases' energies by 0.035 eV on average (1.3% of their mean size), and by at most 0.18. A finer k-mesh changed 24 cases' energies by 0.007 eV on average (0.2% of their mean size), and by at most 0.08.", "With two or more ligands on the atom, one search alone can miss a far lower form. ", "Molecules and crystals passed our check of the changes between like cases, against measured or tabulated enthalpies, which include the vibrations that these energies lack. r²SCAN+rVV10's mean errors, with their shares of the enthalpies' mean size, were 0.17 eV (5%) for 19 sublimations of halides, 0.10 eV (9%) for 13 gaseous dimers and adducts, 0.31 eV (33%) for 9 gas reactions that each exchange two to four F for Cl (half of it from InF₃ alone) and 0.33 eV (35%) for 4 reactions that form gaseous acetylacetonates. In the first two groups its values mostly lie above the enthalpies. On r²SCAN+rVV10's structures the four shares were 4, 8, 50 and 52% in HSE06-D3(BJ); 11, 10, 39 and 46% in rev-vdW-DF2; 43, 42, 41 and 53% in RPBE; 4, 5, 35 and 24% in ωB97M-V.", "Energies are electronic ones, extrapolated to no smearing, with no zero-point, thermal or entropy terms and no spin–orbit coupling. They hold for this slab and coverage, and the slab's size wasn't varied for this case.", "These are differences between minima. No barrier was calculated, nor any decomposition of the ligands, and each gas is the one written molecule, though some would condense or form larger ones."], "values": [{"quantity": "energy to take up the last ligand from its acid", "definition": "[the starting surface] + H₂O → [the surface with 1 OH on its Al atom and 1 F fewer] + HF", "eV": {"r²SCAN+rVV10": -0.02, "HSE06-D3(BJ)": -0.04, "rev-vdW-DF2": -0.05, "RPBE": 0.09, "ωB97M-V": -0.06}, "agreement": "The 4 methods with dispersion agree on the sign, and span 0.04 eV."}, {"quantity": "energy for the atom to leave with its ligands", "definition": "[the surface with 1 OH on its Al atom and 1 F fewer] → [the surface without its Al atom and 3 F] + AlF₂(OH)", "eV": {"r²SCAN+rVV10": 3.98, "HSE06-D3(BJ)": 3.65, "rev-vdW-DF2": 3.34, "RPBE": 2.18, "ωB97M-V": 3.82}, "agreement": "The 4 methods with dispersion agree on the sign, and span 0.64 eV, or 16% of r²SCAN+rVV10's value. RPBE, without dispersion, has the same sign as r²SCAN+rVV10."}, {"quantity": "energy for the atom to leave as its plain halide", "definition": "[the starting surface] → [the surface without its Al atom and 3 F] + AlF₃", "eV": {"r²SCAN+rVV10": 3.51, "HSE06-D3(BJ)": 3.19, "rev-vdW-DF2": 2.85, "RPBE": 1.82, "ωB97M-V": 3.32}, "agreement": "The 4 methods with dispersion agree on the sign, and span 0.66 eV, or 19% of r²SCAN+rVV10's value. RPBE, without dispersion, has the same sign as r²SCAN+rVV10."}, {"quantity": "energy of the whole removal from this site", "definition": "[the starting surface] + H₂O → [the surface without its Al atom and 3 F] + AlF₂(OH) + HF", "eV": {"r²SCAN+rVV10": 3.96, "HSE06-D3(BJ)": 3.62, "rev-vdW-DF2": 3.29, "RPBE": 2.27, "ωB97M-V": 3.75}, "agreement": "The 4 methods with dispersion agree on the sign, and span 0.67 eV, or 17% of r²SCAN+rVV10's value. RPBE, without dispersion, has the same sign as r²SCAN+rVV10."}, {"quantity": "energy of the whole removal from the bulk crystal", "definition": "[one Al atom's share of the bulk crystal] + H₂O → AlF₂(OH) + HF", "eV": {"r²SCAN+rVV10": 3.88, "HSE06-D3(BJ)": 3.56, "rev-vdW-DF2": 3.27, "RPBE": 2.27, "ωB97M-V": 3.69}, "agreement": "The 4 methods with dispersion agree on the sign, and span 0.61 eV, or 16% of r²SCAN+rVV10's value. RPBE, without dispersion, has the same sign as r²SCAN+rVV10."}], "notes": ["With 1 OH, the Al atom has moved 3.4 Å from its site."], "states": {"about": "All of these are r²SCAN+rVV10's, unless a key names another method. An atom's number is its place in the cell, and a bonded neighbour is any atom within about 1.3 times the sum of the covalent radii. A slab's gap and edges are those of the whole thin slab at its k-points, surface states and underside included, so they aren't the material's own. Where a molecule has no bound empty level, its LUMO is a state of its box. The dipole is the whole cell's, and is positive where its positive end is on top. Numbers differ from state to state. Positions are those of the reacting atom, its ligands and their bonded neighbours, or of the atoms around a vacancy, with the vacuum along +z.", "each": [{"state": "the starting surface", "formula": "Al₄₉F₁₄₇", "bonded_neighbours_Å": {"Al193": "F195 1.63, F181 1.83, F196 1.84, F194 1.84, F183 1.85"}, "bonds_that_tie_it_to_the_surface_Å": {"Al193": [1.83, 1.84, 1.84, 1.85]}, "bader_charges_e": {"Al193": 2.64}, "gap_eV": {"r²SCAN+rVV10": 6.67, "HSE06-D3(BJ)": 8.11}, "band_edges_from_the_vacuum_eV": {"r²SCAN+rVV10": {"highest_filled": -9.94, "lowest_empty": -3.27}, "HSE06-D3(BJ)": {"highest_filled": -11.13, "lowest_empty": -3.02}}, "dipole_e_Å": 0.18, "positions_Å": "F181 3.50 0.83 16.38; F183 1.04 3.36 16.57; Al193 2.30 2.06 16.99; F194 1.07 0.82 16.41; F195 2.34 2.02 18.61; F196 3.59 3.25 16.41"}, {"state": "the surface with 1 OH on its Al atom and 1 F fewer", "formula": "Al₄₉HOF₁₄₆", "other_starts_relaxed_by_dft_lie_higher_by_eV": [0.1, 0.14, 0.25, 0.43], "bonded_neighbours_Å": {"Al193": "F195 1.63, F194 1.83, F183 1.89, F178 1.91, O196 1.87"}, "bonds_that_tie_it_to_the_surface_Å": {"Al193": [1.83, 1.89, 1.91]}, "ligands'_bonds_to_metal_atoms_Å": ["OH: O196–Al47 1.85, O196–Al193 1.87"], "rise_from_its_starting_place_Å": -0.06, "bader_charges_e": {"Al193": 2.63, "O196": -1.47, "sum over the ligands": -0.83}, "gap_eV": {"r²SCAN+rVV10": 6.73, "HSE06-D3(BJ)": 8.16}, "band_edges_from_the_vacuum_eV": {"r²SCAN+rVV10": {"highest_filled": -9.83, "lowest_empty": -3.1}, "HSE06-D3(BJ)": {"highest_filled": -11.02, "lowest_empty": -2.86}}, "dipole_e_Å": 0.36, "positions_Å": "Al47 0.39 0.37 14.70; F178 -2.52 0.91 16.44; F183 0.11 3.49 16.51; Al193 -1.10 2.09 16.93; F194 -2.30 3.32 16.32; F195 -1.19 2.10 18.56; O196 0.13 0.75 16.49; H197 0.27 0.08 17.17"}, {"state": "H₂O", "formula": "H₂O", "bonded_neighbours_Å": {"H1": "O2 0.96"}, "bader_charges_e": {"H1": 0.57, "O2": -1.14}}, {"state": "HF", "formula": "HF", "bonded_neighbours_Å": {"H1": "F2 0.92"}, "bader_charges_e": {"H1": 0.72, "F2": -0.72}}, {"state": "the surface without its Al atom and 3 F", "formula": "Al₄₈F₁₄₄", "bonded_neighbours_Å": {"F180": "Al35 1.66", "F192": "Al45 1.66", "Al45": "F192 1.66, F173 1.84, F169 1.84, F182 1.85, F174 1.86, F168 1.90", "Al34": "F150 1.73, F173 1.76, F149 1.76, F148 1.76, F152 1.76", "Al47": "F146 1.73, F65 1.75, F169 1.76, F145 1.76, F175 1.76", "F182": "Al16 1.76, Al45 1.85", "Al16": "F101 1.73, F102 1.75, F100 1.76, F182 1.76, F103 1.76"}, "gap_eV": {"r²SCAN+rVV10": 6.76, "HSE06-D3(BJ)": 8.2}, "dipole_e_Å": 0.0, "positions_Å": "Al16 -2.95 3.88 14.53; Al34 3.98 3.88 14.53; Al45 0.55 3.86 14.92; Al47 0.38 0.41 14.53; F180 3.59 0.81 16.50; F182 -1.21 4.09 14.41; F192 0.24 4.27 16.49"}, {"state": "AlF₂(OH)", "formula": "AlHOF₂", "bonded_neighbours_Å": {"Al1": "F3 1.63, F2 1.64, O4 1.67"}, "bader_charges_e": {"Al1": 2.58, "F2": -0.88, "F3": -0.87, "O4": -1.44}, "homo_lumo_gap_eV": {"r²SCAN+rVV10": 7.0, "HSE06-D3(BJ)": 7.87}, "positions_Å": "Al1 8.03 7.74 8.10; F2 8.65 7.95 6.60; F3 7.01 6.49 8.36; O4 8.40 8.75 9.39; H5 8.98 9.51 9.33"}, {"state": "AlF₃", "formula": "AlF₃", "bonded_neighbours_Å": {"Al1": "F4 1.63, F3 1.63, F2 1.63"}, "bader_charges_e": {"Al1": 2.6, "F4": -0.87}}]}, "run_times": ["r²SCAN+rVV10 relaxation in our DFT code, with the learned potential PET-MAD choosing the steps, 8 runs (192 to 197 atoms): 95 to 634 s each on 16 vCPUs (AMD EPYC, AMD EPYC 9755, Intel Xeon).", "r²SCAN+rVV10 single point in our DFT code, with a search for lower electronic states, 8 runs (192 to 197 atoms): 101 to 273 s each on 16 vCPUs (AMD EPYC, AMD EPYC 9755, Intel Xeon 6975P-C).", "search for low forms with the learned potential PET-MAD and D3(BJ), 5 runs (192 to 197 atoms): 2,027 to 7,269 s each on 16 vCPUs (AMD EPYC, Intel Xeon).", "search for low forms with the learned potential PET-MAD and D3(BJ) (196 atoms): 4,768 s on 32 vCPUs (AMD EPYC).", "rev-vdW-DF2 single point in our DFT code, with a search for lower electronic states, 4 runs (192 to 197 atoms): 75 to 191 s each on 16 vCPUs (AMD EPYC, AMD EPYC 9755).", "RPBE single point in our DFT code, with a search for lower electronic states, 4 runs (192 to 197 atoms): 63 to 141 s each on 16 vCPUs (AMD EPYC, AMD EPYC 9755, Intel Xeon).", "HSE06-D3(BJ) single point in our DFT code, with a search for lower electronic states (196 atoms): 17 s on one H200.", "ωB97M-V single point in our DFT code, with a search for lower electronic states (196 atoms): 52 s on one H200.", "HSE06-D3(BJ) single point in our DFT code, with a search for lower electronic states (197 atoms): 20 s on one H100.", "ωB97M-V single point in our DFT code, with a search for lower electronic states (197 atoms): 54 s on one H100.", "search for a molecule's low forms with the learned potential OrbMol-v2, 4 runs (2 to 5 atoms): 8 to 21 s each on 8 vCPUs (AMD EPYC).", "r²SCAN+rVV10 relaxation of a molecule in our DFT code, with the learned potential OrbMol-v2 choosing the steps, 4 runs (2 to 5 atoms): 12 to 25 s each on 16 vCPUs (AMD EPYC).", "r²SCAN+rVV10 single point of a molecule in our DFT code, with a search for lower electronic states, 4 runs (2 to 5 atoms): 29 to 91 s each on 8 vCPUs (AMD EPYC, Intel Xeon).", "rev-vdW-DF2 single point of a molecule in our DFT code, with a search for lower electronic states, 4 runs (2 to 5 atoms): 18 to 52 s each on 8 vCPUs (AMD EPYC, Intel Xeon).", "RPBE single point of a molecule in our DFT code, with a search for lower electronic states, 4 runs (2 to 5 atoms): 9 to 27 s each on 8 vCPUs (AMD EPYC, Intel Xeon).", "HSE06-D3(BJ) single point of a molecule in our DFT code, with a search for lower electronic states, 4 runs (2 to 5 atoms): 19 to 58 s each on 8 vCPUs (AMD EPYC, Intel Xeon).", "ωB97M-V single point of a molecule in our DFT code, with a search for lower electronic states, 4 runs (2 to 5 atoms): 63 to 192 s each on 8 vCPUs (AMD EPYC, Intel Xeon).", "HSE06-D3(BJ) single point in our DFT code, with a search for lower electronic states, 2 runs (192 atoms): 418 to 428 s each on 16 vCPUs (AMD EPYC).", "ωB97M-V single point in our DFT code, with a search for lower electronic states, 2 runs (192 atoms): 1,727 to 2,219 s each on 16 vCPUs (AMD EPYC).", "r²SCAN+rVV10 single point of the bulk crystal in our DFT code, with a search for lower electronic states (8 atoms): 4 s on 16 vCPUs (AMD EPYC).", "rev-vdW-DF2 single point of the bulk crystal in our DFT code, with a search for lower electronic states (8 atoms): 4 s on 16 vCPUs (AMD EPYC).", "RPBE single point of the bulk crystal in our DFT code, with a search for lower electronic states (8 atoms): 3 s on 16 vCPUs (AMD EPYC).", "HSE06-D3(BJ) single point of the bulk crystal in our DFT code, with a search for lower electronic states (8 atoms): 42 s on 16 vCPUs (AMD EPYC).", "ωB97M-V single point of the bulk crystal in our DFT code, with a search for lower electronic states (8 atoms): 23 s on one H200."]}